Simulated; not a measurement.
{"formula": "Ti3VFe2", "space_group": "P4/mmm", "property": "magnetic ground state among collinear orders", "method": {"name": "r²SCAN", "program": "dft", "known_error": "On metals of V to Ni other than oxides and halides in our tests, it told rightly whether a magnet has a net moment or is an antiferromagnet in 82 of 96, made strong magnets' net moments 14% too large on average, and gave moments to 13 of 22 that have no magnetic order. Its competing phases and elements may have used any of our builds. Put on one zero, their energies agreed within 0.13 meV per atom in nine of ten, but about one magnetic run in fifty ended in another state."}, "notes": ["The moments are spins alone, and a site's is that within a sphere whose radius is about 0.4 of its atom's shortest bond.", "A label such as Ti1 counts that element's sites, in the structure's order.", "Moments that are too large can reverse the polarisation's sign, as they do in iron.", "r²SCAN puts the magnetic metals Cr, Fe and Co too low in energy beside many of their compounds, so one that has been made can seem unstable, most of all where that element is among its competing phases.", "In our tests r²SCAN made most magnetic metals' net moments too large, a few by over half. A weak moment can be several times too large, and even a large one may not be real."], "caution": "Some of these results are doubtful; see the notes after them.", "values": {"magnetic_order": "ferrimagnetic", "kind_of_order_is_decided_in_this_method": null, "net_moment_μB_per_formula_unit": 0.34, "magnetisation_T": 0.047, "site_moments_μB": {"Ti1": -0.69, "Ti2": -0.4, "V": [2.0, -2.07], "Fe": [1.39, 1.3]}, "spin_polarisation_at_fermi_level_percent": -11, "list_of_orders": [{"order": "an order that has the ground state's share of opposed spins among its nearest pairs (spins opposed in all of the Fe–Ti2 pairs at 2.57 Å, half of the Ti2–V pairs at 2.73 Å, none of the Fe–Fe pairs at 2.96 Å and all of the V–V pairs at 3.04 Å)", "energy_meV_per_magnetic_atom": -119}, {"order": "spins opposed in all of the V–V pairs at 3.04 Å (no moment on Ti and no moment on Fe)", "energy_meV_per_magnetic_atom": -91}, {"order": "spins opposed in all of the Fe–Fe pairs at 2.96 Å and all of the V–V pairs at 3.04 Å (no moment on Ti and 0.2 μB on Fe)", "energy_meV_per_magnetic_atom": -89}, {"order": "Fe opposed to Ti and V (spins opposed in all of the Fe–Ti2 pairs at 2.57 Å, none of the Ti2–V pairs at 2.73 Å, none of the Fe–Fe pairs at 2.96 Å and none of the V–V pairs at 3.04 Å) (0.7 μB on Ti, 1.4 μB on V and 1.6 μB on Fe)", "energy_meV_per_magnetic_atom": -24}, {"order": "spins opposed in all of the Fe–Ti2 pairs at 2.57 Å, all of the Ti2–V pairs at 2.73 Å, none of the Fe–Fe pairs at 2.96 Å and none of the V–V pairs at 3.04 Å (0.2 to 0.6 μB on Ti)", "energy_meV_per_magnetic_atom": 0}]}, "structure": {"cell": {"a": 3.035, "c": 9.161}, "sites": [["Ti", "1a", 0, 0, 0], ["Ti", "2g", 0, 0, 0.3165], ["V", "1d", 0.5, 0.5, 0.5], ["Fe", "2h", 0.5, 0.5, 0.1615]], "relaxed_in": "r²SCAN", "starting_structure": "a calculated one from the Alexandria database"}, "ground_state": {"method": "r²SCAN", "program": "dft", "energy_above_hull_meV_per_atom": 9}, "notes_on_the_results": {"notes": ["By their coarse meshes of k-points, the list's energies can be several meV off.", "The polarisation is averaged over about 0.1 eV, and is negative since it favours the minority spin.", "Spins are parallel out to 2.96 Å, and opposed in all of the V–V pairs at 3.04 Å and in half of the Fe–V pairs at 3.10 Å. That leaves out the atoms with smaller moments.", "This is the lowest state found from 24 collinear starts and from another calculation's result. The list's distances and energies, per V or Fe atom, are from rougher runs with fewer k-points, on one structure close to the final one. With the two compared states relaxed and with the full k-points, this state lies 87 meV per V or Fe atom below the state without moments. The list leaves out further states.", "The search for the ground state also went on from the structure and moments of another calculation of this crystal, which had ended lower than its usual starts, and whose times aren't counted here.", "An antiferromagnet with a longer period may be lower."]}}